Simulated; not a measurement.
{"formula": "ZnTiO3", "space_group": "R3c", "property": "point defect", "of": {"defect": "Li on Zn's site"}, "method": {"name": "DD-RSH-CAM supercell at one k-point, with the atoms held where r²SCAN left them after a search in PBEsol, and corrected for its size", "program": "VASP 6.6.1, with our DFT code for the band gap and the permittivities, and pydefect 0.10.1 for the correction", "known_error": "Four deep acceptors' levels were 0.4 to 1.2 eV deeper than measured."}, "notes": ["Charges from +3 to −1 were calculated, in a supercell of 80 atoms whose images lie 10.2 Å apart. There, at one mean-value k-point, away from Γ, VASP relaxed 14 defect structures with PBEsol, and then, with r²SCAN, the best at each charge that the defect held. A relaxation stops, often at its first step in the second functional, once it is predicted to gain under 4 meV more in the first or 8 meV in the second, and that gain is counted. One that runs out of steps may have up to 50 meV left. The size correction (after Kumagai and Oba) uses a static permittivity of 28 to 37 by axis.", "VASP then ran DD-RSH-CAM on four of the defect's structures and on the perfect cell, with the atoms held. Those are the states that were stable in r²SCAN or might become so, and the hybrid hasn't tested any other charge. The valence-band top is the perfect cell's highest level, moved by r²SCAN's step from its k-point to the true top, and the gap of 5.7 eV is DD-RSH-CAM's by our DFT code. DD-RSH-CAM's share of exact exchange falls from 100% at short range to 18% at long range, which is the inverse of the crystal's electronic permittivity, and is half way between at 0.3 Å. Where a band edge is made of d levels whose shell isn't full, DD-RSH-CAM's gap can be far too wide: by 1 to 3 eV in the monoxides from MnO to NiO (Liu et al., 2020, J. Phys.: Condens. Matter 32, 015502). In our tests it is 0.7 eV too wide in TiO₂, whose shell is empty, and in LiCoO₂, whose cobalt has no moment, it is 6.5 eV where HSE06 gives 4.2.", "Only the nearest neighbours are listed, so longer bonds may be left out.", "The remaining notes are on the crystal's structure and ground state.", "A real form can lie above another if it is made at high pressure or temperature. DFT can also misrank two forms, as r²SCAN puts rutile above anatase, and hcp Co above bcc.", "In a wide-gap oxide of Ti, V, Nb, Ta, Mo or W, the gap in r²SCAN is typically 0 to 15% below the measured edge of absorption, by our tests."], "caution": "Some of these results are doubtful; see the notes after them.", "values": {"host_band_gap_eV": 5.68, "stable_charges": null, "transition_levels": [{"charges": "+2/-1", "above_valence_band_eV": null, "below_conduction_band_eV": null}]}, "structure": {"cell": {"a": 5.083, "c": 13.752}, "sites": [["Zn", "6a", 0, 0, 0], ["Ti", "6a", 0, 0, 0.2204], ["O", "18b", 0.0429, 0.3434, 0.2829]], "relaxed_in": "r²SCAN", "starting_structure": "a calculated one from the Materials Project"}, "ground_state": {"method": "r²SCAN", "program": "our DFT code", "energy_above_hull_meV_per_atom": 35, "magnetic_order": "none"}, "notes_on_the_results": {"notes": ["The study in r²SCAN has these doubts. The closed shell at a charge of +1 came out unstable beside a stable open one, from whose structure it wasn't started. So a lower form or spin of it may have been missed, and its energy and levels aren't settled. A charge of 0 may be stable too, since there is only a bound on its energy. The hybrid ran only on its structures, so a level beside a charge of +1 isn't settled here either.", "As the Fermi level rises through the gap, the defect's charge seems to go from +2 to −1. (+2/−1) isn't settled: at a charge of 0, the search for a trapped hole found only one that has at most a quarter of its orbital on any one atom, and whose depth this method can't give. Such a carrier can still be a small polaron that one atom shares with its neighbours. By r²SCAN or r²SCAN+rVV10, with the self-interaction taken out, most that we examined had over two thirds of their orbital on seven atoms. Whatever that state's energy, the charges +1 and −1 cross 1.14 eV above the valence-band top and 4.54 eV below the conduction-band bottom, so the acceptor level is at least that deep. The charge of +2 may not be stable at all, since the state at a charge of 0 may lie lower.", "Counting from the valence-band top, the study from r²SCAN's energies, in HSE06's gap of 4.6 eV, has (+2/−1) unsettled at 0.55 eV. Not all of that study's levels are settled.", "At a charge of −1, it has 6 O at 2.04 to 2.24 Å, where Zn had 6 O at 2.01 to 2.24 Å. At a charge of +2, with one unpaired electron and 62% of the atoms' spin on one O, it has 4 O at 1.84 to 1.99 Å, where Zn had 6 O at 2.01 to 2.24 Å (of which 2 O are now 2.51 to 2.66 Å away), and lies 0.6 Å off the site, and one O atom has moved 1.5 Å off its site.", "At a charge of +2, DD-RSH-CAM leaves a force of 1.9 eV/Å, net of any in the perfect cell, on an atom, so that state might gain up to some tenths of an eV by relaxing.", "These further numbers aren't settled. By DD-RSH-CAM's own states, at +3, +2, +1 and −1, (+2/−1) lies 1.33 eV above the valence-band top.", "The remaining notes are on the crystal's structure and ground state.", "Another structure of this formula, one from the Materials Project in space group R-3, lies 26 meV per atom below the crystal."]}, "run_times": {"this_property": ["Our DFT code, r²SCAN DFPT permittivity and Born charges with their ground state (10 atoms, 108 k-points, further k-points of its own for the field's response): 12 s on 4 vCPUs (Intel Xeon 6975P-C).", "Our DFT code, RPA@r²SCAN dielectric matrix at one q-point with its ground state (10 atoms, 9 k-points, 921 empty bands, 150 eV screening cutoff): 12 s on 16 vCPUs (AMD EPYC).", "Our DFT code, DD-RSH-CAM single point (10 atoms, 4×4×4 k-mesh): 11 s on 16 vCPUs (AMD EPYC).", "Our DFT code, DD-RSH-CAM's screened stand-in single point with band energies (10 atoms, 4×4×4 k-mesh, bands at 2 k-points): 13 s on 16 vCPUs (AMD EPYC).", "Our DFT code, r²SCAN single point (10 atoms, 108 k-points): 6 s on 4 vCPUs (Intel Xeon 6975P-C).", "Our DFT code, HSE06 single point with band energies (10 atoms, 4×4×4 k-mesh, bands at 2 k-points): 19 s on 16 vCPUs (AMD EPYC).", "Our DFT code, r²SCAN single point with band energies (10 atoms, 6×6×6 k-mesh, bands at 4 k-points): 11 s on 4 vCPUs (AMD EPYC).", "Our DFT code, r²SCAN DFPT Γ-point phonons, permittivity and Born charges with their ground state (10 atoms, 108 k-points, further k-points of its own for the field's response): 24 s on 4 vCPUs (AMD EPYC 9R45).", "pydefect, finite-size charge corrections, 26 runs: 2 to 5 s each on 4 vCPUs, summing to 62 s.", "Its runs, timed or not, include those on the perfect crystal, and the semilocal search for the defect's structures."]}}